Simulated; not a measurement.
{"film": "fluorosilicate glass (SiOF) with 7% F", "gas": "HBr", "bond": "Si–O", "reaction": "Si–O + HBr → Si–Br + H–O", "method": "Plane-wave PAW DFT in VASP 6.6.1, at Γ, in fixed periodic cells with one molecule and no spin. The learned potential PET-MAD, with D3(BJ), proposed paths from each bond's roomiest sides, chose the bonds that DFT repeats, and chose the optimiser's steps. r²SCAN+rVV10 converged every minimum and saddle on its own forces at 400 eV, and relaxed down both sides of each saddle. Vibrations, and the energies that an outcome or a doubt quotes, are also at those settings. The other energies are single points at those structures, at 600 eV and with harder PAW datasets for most non-metals, in r²SCAN+rVV10, r²SCAN, rev-vdW-DF2 and PBE0-D3(BJ), of which the last three may prefer other structures. The top and the products were also tried as a triplet and with opposed spins, in r²SCAN+rVV10.", "cells": "The film is modelled by 5 periodic cells, with no surface, which were chosen from 12 for a low energy and a wide gap. Each was built from chosen groups, with no dangling bond, by Wooten, Winer and Weaire's bond switching on our own rough springs, at a chosen 2.1 g/cm³, so its chemistry is assumed, and a deposited film has more defects. The learned potential PET-MAD-S 1.6 then relaxed each, with or without a brief anneal, and kept whichever of 50 or more local disturbances lowered it, and r²SCAN+rVV10 relaxed it to zero stress. This record uses 3 of them, with their atoms relaxed again in VASP.", "atoms_in_a_cell": {"Si": 36, "F": 8, "O": 68}, "check_against_measurements": "These reactions missed our check against the literature, which is thin, and covers only H₂O and H₂ at Si–O, Ge–O, Si–Si and Si–N. With zero-point energies, r²SCAN+rVV10's lowest energies of reaction were 0.5 to 1.6 eV under four measured enthalpies, in silica, a sodium silicate and amorphous silicon, with one sign right. That mean error of 1.1 eV, or 530% of their size, misses both our first mark of 35% and the looser 0.3 eV that replaced it. Looking afterwards, we found each measured value between our lowest and typical ones, so these quickly made cells' most strained bonds are probably weaker than those that such measurements see. Only two of three measured orders were right, as H₂ came out harder to free from silicon than from its nitride. Two barriers met their mark of 25% on average, which says little: H₂'s release from silicon was 36% too high, and SiO₂'s typical barrier for H₂O matched a value that a model only extrapolates from the growth of cracks.", "known_errors": "In 14 such reactions of small molecules, all four functionals put the top too low against CCSD(T), by 0.16 to 0.23 eV on average (12 to 18%). So their agreement doesn't bound the error, and a rate may be 10³ to 10⁴ times too high at 25 °C, though tunnelling would raise the true one. Their energies of reaction were 0.03 to 0.05 eV off (4 to 8%). At 26 bonds in films, none of them a sulphide or selenide, our second DFT code agreed in r²SCAN+rVV10 to about 0.01 eV (1 to 2%). So did a 2×2×2 mesh, but for In₂O₃ and silicon's Si–Si, where it was 0.05 to 0.08 eV higher (3 to 13%). The search can miss the molecule's lowest pose near a bond, which leaves a barrier too low. The rest is by the learned potential. In a cell twice as wide, tops moved by 0.05 eV on average (3%) and products by 0.08 eV (13%), mostly down. The choice of random bonds leaves a typical value unsure by about 0.2 eV (11% of a top, and 27% of an energy of reaction), and a lowest value depends on these cells' few most strained bonds. In eight cases of silicon's compounds with no metal, a search with twice the effort moved no lowest or median top or energy of reaction by over 0.07 eV (7% of their mean size).", "definitions": "The molecule H–Y splits across one of the film's bonds M–X, to give M–Y and X–H. Here M is Si, X is O, and Y is the molecule's Br. Energies over the free gas include the strain of making room in a cell of fixed volume, which a surface would spare, and which can outweigh the bonds' own energies in a dense film or for a large molecule. The molecule reacts alone, inside the film. A second molecule, a surface, a charge or a radical can lower the barrier greatly. Other reactions, as where H goes to an atom that isn't bonded to M, weren't searched, and may be easier or end lower. These products too may lie lower once they have moved further apart. The top is the path's highest saddle, and the barrier counts from the lowest minimum found before it, which is usually the intact molecule near the bond or bound to M. Its way through the film to that minimum isn't included, and may be the slower step. The potential also proposed other forms of the molecule and of the products near the path's two ends, and the ways between those and the path weren't followed. The energy of reaction is that of the products' lowest form found. Where the film relaxed lower once the gas was taken away, energies count from that. Rates are for one bond, by harmonic transition-state theory, with no tunnelling or back reaction. Only the molecule, M, X and X's own H vibrate, none more softly than 60 cm⁻¹. A prefactor goes with the barrier as given, and so holds the zero-point term. The rate at 1 bar is the rate once there times the chance that a molecule is there, in equilibrium with an ideal gas, and free energies have each gas at 1 bar. The film needn't last at these temperatures.", "search": "The cells have 408 such bonds. The potential searched 24 at random, and 24 more whose tops or products were their cell's lowest in a quicker look at the rest. At the random ones it found a saddle at 23 and products that didn't last at 1. Those counts aren't DFT's. At each bond with a barrier the potential then tried eight more poses of the intact molecule, and any in which the film had moved far or settled was passed over. DFT relaxed the lowest if it looked likely to add at least 0.08 eV and a tenth to the barrier, beyond any lasting change of the film at the path's start. ", "summary_eV": {"the lowest top over the free gas": {"r²SCAN+rVV10": 0.95, "r²SCAN": 1.27, "rev-vdW-DF2": 0.88, "PBE0-D3(BJ)": 0.99}, "the barrier at the bond with the lowest top": {"r²SCAN+rVV10": 1.33, "r²SCAN": 1.34, "rev-vdW-DF2": 1.22, "PBE0-D3(BJ)": 1.36}, "the lowest energy of reaction": {"r²SCAN+rVV10": -0.2, "r²SCAN": 0.09, "rev-vdW-DF2": -0.27, "PBE0-D3(BJ)": -0.22}, "a typical top over the free gas": {"r²SCAN+rVV10": 1.66, "r²SCAN": 2.0, "rev-vdW-DF2": 1.62, "PBE0-D3(BJ)": 1.72, "note": "It's over 3 bonds. M and X stay bonded at 1 of them."}, "a typical barrier": {"r²SCAN+rVV10": 1.94, "r²SCAN": 1.96, "rev-vdW-DF2": 1.84, "PBE0-D3(BJ)": 1.96, "note": "It's over 3 bonds. M and X stay bonded at 1 of them."}, "a typical energy of reaction": {"r²SCAN+rVV10": 1.11, "r²SCAN": 1.45, "rev-vdW-DF2": 1.09, "PBE0-D3(BJ)": 1.15, "note": "It's over 3 bonds. M and X stay bonded at 1 of them."}}, "methods_agree_on": {"the sign of the lowest energy of reaction": false, "the sign of a typical energy of reaction": true, "the order of the bonds' tops": true, "the order of their energies of reaction": true}, "bonds": [{"cell": 1, "atoms_M_and_X": [15, 82], "chosen_for": "being typical", "outcome": "The path has one saddle. The barrier counts from another minimum of the molecule's, which lies 0.34 eV under the path's start. With the rest of the film held, the reacting atoms have no unstable vibration at the top, so their softest stands in for it, and any rate is rougher.", "over_the_free_gas_and_the_bare_film_eV": {"before the top": {"r²SCAN+rVV10": -0.14, "r²SCAN": 0.19, "rev-vdW-DF2": -0.07, "PBE0-D3(BJ)": -0.09}, "top": {"r²SCAN+rVV10": 1.57, "r²SCAN": 1.92, "rev-vdW-DF2": 1.57, "PBE0-D3(BJ)": 1.63}, "products": {"r²SCAN+rVV10": 0.99, "r²SCAN": 1.34, "rev-vdW-DF2": 1.04, "PBE0-D3(BJ)": 1.05}}, "barrier_eV": {"r²SCAN+rVV10": 1.72, "r²SCAN": 1.73, "rev-vdW-DF2": 1.65, "PBE0-D3(BJ)": 1.72}, "r²SCAN+rVV10": {"zero-point_energies_to_add_eV": {"before the top": 0.05, "top": 0.12, "products": 0.14}, "bare_film": {"M's_neighbours_Å": "O 1.60, O 1.61, O 1.61, O 1.62", "X's_neighbours_Å": "Si 1.62, Si 1.62", "angles_at_X_from_M_degrees": [150], "distances_Å": {"M–X": 1.62}, "Bader_charges": {"M": 3.28, "X": -1.64}, "gap_at_Γ_eV": {"r²SCAN+rVV10": 6.45, "PBE0-D3(BJ)": 8.47}}, "before the top": {"distances_Å": {"M–X": 1.62, "M–Y": 3.78, "Y–H": 1.43, "X–H": 4.17}, "Bader_charges": {"M": 3.28, "X": -1.64, "Y": -0.14, "H": 0.18}, "Y's_neighbours_Å": "H 1.43", "gap_at_Γ_eV": {"r²SCAN+rVV10": 5.55, "PBE0-D3(BJ)": 7.27}}, "top": {"distances_Å": {"M–X": 2.2, "M–Y": 2.37, "Y–H": 2.33, "X–H": 0.98}, "Bader_charges": {"M": 3.13, "X": -1.46, "Y": -0.65, "H": 0.64}, "gap_at_Γ_eV": {"r²SCAN+rVV10": 5.02, "PBE0-D3(BJ)": 6.72}}, "products": {"distances_Å": {"M–X": 3.21, "M–Y": 2.2, "Y–H": 3.75, "X–H": 0.97}, "Bader_charges": {"M": 3.15, "X": -1.47, "Y": -0.68, "H": 0.66}, "Y's_neighbours_Å": "Si 2.20", "gap_at_Γ_eV": {"r²SCAN+rVV10": 5.5, "PBE0-D3(BJ)": 7.22}}, "atoms_about_M_at_the_top_Å": "Si(M) 0.00 0.00 0.00; O -0.47 1.54 -0.16; O -0.85 -1.15 -0.76; O -0.49 -0.31 1.53; O(X) 1.95 -0.03 1.02; Br(Y) 1.51 0.10 -1.83; H(H) 2.44 0.39 0.28; Si 2.96 -1.15 1.77; O 2.10 -2.02 2.82; O 3.57 -2.06 0.59; O 4.16 -0.35 2.47; O 4.84 1.88 1.26", "rates": {"25 °C": {"log10_prefactor_per_s": 10.5, "log10_rate_once_there_per_s": -18.5, "log10_rate_at_1_bar_per_s": -24.0, "its_range_over_the_methods": [-29.9, -24.0], "free_energy_of_reaction_eV": 1.58}, "400 °C": {"log10_prefactor_per_s": 11.2, "log10_rate_once_there_per_s": -1.7, "log10_rate_at_1_bar_per_s": -8.0, "its_range_over_the_methods": [-10.6, -8.0], "free_energy_of_reaction_eV": 2.15}, "900 °C": {"log10_prefactor_per_s": 11.3, "log10_rate_once_there_per_s": 4.0, "log10_rate_at_1_bar_per_s": -2.4, "its_range_over_the_methods": [-3.9, -2.4], "free_energy_of_reaction_eV": 2.88}}}}, {"cell": 1, "atoms_M_and_X": [30, 66], "chosen_for": "being typical", "outcome": "The path has 2 saddles.", "over_the_free_gas_and_the_bare_film_eV": {"before the top": {"r²SCAN+rVV10": -0.45, "r²SCAN": -0.15, "rev-vdW-DF2": -0.41, "PBE0-D3(BJ)": -0.44}, "top": {"r²SCAN+rVV10": 1.75, "r²SCAN": 2.08, "rev-vdW-DF2": 1.76, "PBE0-D3(BJ)": 1.81}, "products": {"r²SCAN+rVV10": 1.2, "r²SCAN": 1.53, "rev-vdW-DF2": 1.18, "PBE0-D3(BJ)": 1.21}}, "barrier_eV": {"r²SCAN+rVV10": 2.2, "r²SCAN": 2.23, "rev-vdW-DF2": 2.17, "PBE0-D3(BJ)": 2.26}, "r²SCAN+rVV10": {"zero-point_energies_to_add_eV": {"before the top": 0.04, "top": 0.01, "products": 0.12}, "top's_imaginary_wavenumber_with_the_rest_of_the_film_held_per_cm": 110, "each_step's_start,_saddle_and_end_over_the_path's_start,_at_the_search's_settings,_eV": [[0.0, 2.22, 2.05], [2.06, 2.09, 1.73]], "bare_film": {"M's_neighbours_Å": "O 1.61, O 1.61, O 1.61, O 1.62", "X's_neighbours_Å": "Si 1.62, Si 1.62", "angles_at_X_from_M_degrees": [142], "distances_Å": {"M–X": 1.62}, "Bader_charges": {"M": 3.28, "X": -1.63}, "gap_at_Γ_eV": {"r²SCAN+rVV10": 6.45, "PBE0-D3(BJ)": 8.47}}, "before the top": {"distances_Å": {"M–X": 1.62, "M–Y": 5.51, "Y–H": 1.43, "X–H": 6.36}, "Bader_charges": {"M": 3.28, "X": -1.63, "Y": -0.16, "H": 0.19}, "Y's_neighbours_Å": "H 1.43", "gap_at_Γ_eV": {"r²SCAN+rVV10": 5.45, "PBE0-D3(BJ)": 7.13}}, "top": {"distances_Å": {"M–X": 1.76, "M–Y": 2.74, "Y–H": 1.83, "X–H": 1.13}, "Bader_charges": {"M": 3.24, "X": -1.55, "Y": -0.57, "H": 0.56}, "gap_at_Γ_eV": {"r²SCAN+rVV10": 4.77, "PBE0-D3(BJ)": 6.45}}, "products": {"distances_Å": {"M–X": 3.24, "M–Y": 2.19, "Y–H": 2.67, "X–H": 0.96}, "Bader_charges": {"M": 3.14, "X": -1.47, "Y": -0.66, "H": 0.66}, "Y's_neighbours_Å": "Si 2.19", "gap_at_Γ_eV": {"r²SCAN+rVV10": 5.7, "PBE0-D3(BJ)": 7.42}}, "atoms_about_M_at_the_top_Å": "Si(M) 0.00 0.00 0.00; O -1.59 -0.18 0.08; O 0.40 0.16 1.55; O 0.45 -1.26 -0.90; O(X) 0.00 1.54 -0.85; H(H) 1.12 1.62 -0.88; Br(Y) 2.62 0.69 -0.40; Si -1.16 2.59 -1.56; O -2.62 2.03 -1.24; O -0.87 2.64 -3.14; O -1.06 4.02 -0.86; F 2.88 1.52 -3.27; F 5.27 1.59 0.12", "rates": {"25 °C": {"log10_prefactor_per_s": 12.1, "log10_rate_once_there_per_s": -25.1, "log10_rate_at_1_bar_per_s": -25.4, "its_range_over_the_methods": [-30.6, -25.2], "free_energy_of_reaction_eV": 1.76}, "400 °C": {"log10_prefactor_per_s": 11.7, "log10_rate_once_there_per_s": -4.8, "log10_rate_at_1_bar_per_s": -8.3, "its_range_over_the_methods": [-10.8, -8.3], "free_energy_of_reaction_eV": 2.3}, "900 °C": {"log10_prefactor_per_s": 11.6, "log10_rate_once_there_per_s": 2.1, "log10_rate_at_1_bar_per_s": -2.5, "its_range_over_the_methods": [-3.9, -2.5], "free_energy_of_reaction_eV": 2.98}}}}, {"cell": 2, "atoms_M_and_X": [19, 95], "chosen_for": "a low top", "outcome": "The path has one saddle. The barrier counts from another minimum of the molecule's, which lies 0.03 eV under the path's start. With the rest of the film held, the reacting atoms have no unstable vibration at the top, so their softest stands in for it, and any rate is rougher.", "over_the_free_gas_and_the_bare_film_eV": {"before the top": {"r²SCAN+rVV10": -0.38, "r²SCAN": -0.07, "rev-vdW-DF2": -0.34, "PBE0-D3(BJ)": -0.37}, "top": {"r²SCAN+rVV10": 0.95, "r²SCAN": 1.27, "rev-vdW-DF2": 0.88, "PBE0-D3(BJ)": 0.99}, "products": {"r²SCAN+rVV10": 0.15, "r²SCAN": 0.47, "rev-vdW-DF2": 0.2, "PBE0-D3(BJ)": 0.14}}, "barrier_eV": {"r²SCAN+rVV10": 1.33, "r²SCAN": 1.34, "rev-vdW-DF2": 1.22, "PBE0-D3(BJ)": 1.36}, "r²SCAN+rVV10": {"zero-point_energies_to_add_eV": {"before the top": 0.03, "top": 0.1, "products": 0.13}, "bare_film": {"M's_neighbours_Å": "F 1.58, O 1.61, O 1.62, O 1.63", "X's_neighbours_Å": "Si 1.61, Si 1.62", "angles_at_X_from_M_degrees": [133], "distances_Å": {"M–X": 1.62}, "Bader_charges": {"M": 3.27, "X": -1.62}, "gap_at_Γ_eV": {"r²SCAN+rVV10": 6.42, "PBE0-D3(BJ)": 8.45}}, "before the top": {"distances_Å": {"M–X": 1.62, "M–Y": 3.93, "Y–H": 1.43, "X–H": 4.28}, "Bader_charges": {"M": 3.27, "X": -1.62, "Y": -0.13, "H": 0.17}, "Y's_neighbours_Å": "H 1.43", "gap_at_Γ_eV": {"r²SCAN+rVV10": 5.37, "PBE0-D3(BJ)": 7.07}}, "top": {"distances_Å": {"M–X": 1.84, "M–Y": 2.57, "Y–H": 2.05, "X–H": 1.02}, "Bader_charges": {"M": 3.18, "X": -1.54, "Y": -0.63, "H": 0.65}, "gap_at_Γ_eV": {"r²SCAN+rVV10": 4.73, "PBE0-D3(BJ)": 6.39}}, "products": {"distances_Å": {"M–X": 3.25, "M–Y": 2.18, "Y–H": 3.34, "X–H": 0.96}, "Bader_charges": {"M": 3.16, "X": -1.46, "Y": -0.68, "H": 0.67}, "Y's_neighbours_Å": "Si 2.18", "gap_at_Γ_eV": {"r²SCAN+rVV10": 5.62, "PBE0-D3(BJ)": 7.35}}, "atoms_about_M_at_the_top_Å": "Si(M) 0.00 0.00 0.00; F -1.17 -0.66 0.88; O 0.61 1.36 0.61; O 1.10 -1.22 0.29; O(X) 0.44 -0.04 -1.79; H(H) -0.37 0.43 -2.18; Br(Y) -1.95 1.22 -1.15; Si 0.86 -2.82 0.40; Si 1.93 0.13 -2.57; O 2.75 1.19 -1.70; O 2.65 -1.32 -2.63; O 1.60 0.71 -4.02", "rates": {"25 °C": {"log10_prefactor_per_s": 9.9, "log10_rate_once_there_per_s": -12.5, "log10_rate_at_1_bar_per_s": -13.0, "its_range_over_the_methods": [-18.3, -11.8], "free_energy_of_reaction_eV": 0.72}, "400 °C": {"log10_prefactor_per_s": 10.3, "log10_rate_once_there_per_s": 0.4, "log10_rate_at_1_bar_per_s": -3.1, "its_range_over_the_methods": [-5.5, -2.6], "free_energy_of_reaction_eV": 1.27}, "900 °C": {"log10_prefactor_per_s": 10.4, "log10_rate_once_there_per_s": 4.7, "log10_rate_at_1_bar_per_s": 0.4, "its_range_over_the_methods": [-1.0, 0.7], "free_energy_of_reaction_eV": 1.97}}}}, {"cell": 3, "atoms_M_and_X": [27, 105], "chosen_for": "being typical", "outcome": "The path has one saddle. M and X stay bonded in the products.", "over_the_free_gas_and_the_bare_film_eV": {"before the top": {"r²SCAN+rVV10": -0.24, "r²SCAN": 0.08, "rev-vdW-DF2": -0.18, "PBE0-D3(BJ)": -0.2}, "top": {"r²SCAN+rVV10": 1.67, "r²SCAN": 2.0, "rev-vdW-DF2": 1.53, "PBE0-D3(BJ)": 1.71}, "products": {"r²SCAN+rVV10": 1.15, "r²SCAN": 1.48, "rev-vdW-DF2": 1.04, "PBE0-D3(BJ)": 1.18}}, "barrier_eV": {"r²SCAN+rVV10": 1.91, "r²SCAN": 1.92, "rev-vdW-DF2": 1.71, "PBE0-D3(BJ)": 1.91}, "r²SCAN+rVV10": {"zero-point_energies_to_add_eV": {"before the top": 0.05, "top": 0.12, "products": 0.15}, "top's_imaginary_wavenumber_with_the_rest_of_the_film_held_per_cm": 68, "bare_film": {"M's_neighbours_Å": "F 1.59, O 1.59, O 1.61, O 1.62", "X's_neighbours_Å": "Si 1.59, Si 1.61", "angles_at_X_from_M_degrees": [153], "distances_Å": {"M–X": 1.59}, "Bader_charges": {"M": 3.28, "X": -1.64}, "gap_at_Γ_eV": {"r²SCAN+rVV10": 6.39, "PBE0-D3(BJ)": 8.41}}, "before the top": {"distances_Å": {"M–X": 1.6, "M–Y": 3.97, "Y–H": 1.43, "X–H": 3.03}, "Bader_charges": {"M": 3.28, "X": -1.64, "Y": -0.17, "H": 0.19}, "Y's_neighbours_Å": "H 1.43", "gap_at_Γ_eV": {"r²SCAN+rVV10": 5.38, "PBE0-D3(BJ)": 7.07}}, "top": {"distances_Å": {"M–X": 1.79, "M–Y": 2.51, "Y–H": 2.38, "X–H": 1.0}, "Bader_charges": {"M": 3.17, "X": -1.53, "Y": -0.66, "H": 0.68}, "gap_at_Γ_eV": {"r²SCAN+rVV10": 4.61, "PBE0-D3(BJ)": 6.28}}, "products": {"distances_Å": {"M–X": 1.8, "M–Y": 2.26, "Y–H": 3.98, "X–H": 0.98}, "Bader_charges": {"M": 3.16, "X": -1.52, "Y": -0.67, "H": 0.69}, "Y's_neighbours_Å": "Si 2.26", "gap_at_Γ_eV": {"r²SCAN+rVV10": 5.13, "PBE0-D3(BJ)": 6.84}}, "atoms_about_M_at_the_top_Å": "Si(M) 0.00 0.00 0.00; F -0.07 1.55 0.43; O 0.16 -1.28 -1.02; O 1.46 -0.18 0.76; O(X) -1.14 -0.84 1.09; H(H) -1.84 -1.04 0.42; Br(Y) -2.09 0.65 -1.24; O 1.58 1.26 -2.19; Si -2.01 -0.61 2.55; O -1.42 0.65 3.31; O -3.47 -0.46 1.93; O -1.88 -1.97 3.36; F -4.11 -2.92 -0.01", "rates": {"25 °C": {"log10_prefactor_per_s": 11.0, "log10_rate_once_there_per_s": -21.3, "log10_rate_at_1_bar_per_s": -25.0, "its_range_over_the_methods": [-30.6, -22.7], "free_energy_of_reaction_eV": 1.75}, "400 °C": {"log10_prefactor_per_s": 11.6, "log10_rate_once_there_per_s": -2.7, "log10_rate_at_1_bar_per_s": -8.2, "its_range_over_the_methods": [-10.7, -7.2], "free_energy_of_reaction_eV": 2.33}, "900 °C": {"log10_prefactor_per_s": 11.8, "log10_rate_once_there_per_s": 3.6, "log10_rate_at_1_bar_per_s": -2.4, "its_range_over_the_methods": [-3.8, -1.8], "free_energy_of_reaction_eV": 3.07}}}}, {"cell": 3, "atoms_M_and_X": [30, 47], "chosen_for": "low products", "outcome": "The path has 2 saddles. The barrier counts from another minimum of the molecule's, which lies 0.50 eV under the path's start.", "over_the_free_gas_and_the_bare_film_eV": {"before the top": {"r²SCAN+rVV10": -0.38, "r²SCAN": -0.08, "rev-vdW-DF2": -0.32, "PBE0-D3(BJ)": -0.37}, "top": {"r²SCAN+rVV10": 2.32, "r²SCAN": 2.69, "rev-vdW-DF2": 2.45, "PBE0-D3(BJ)": 2.4}, "products": {"r²SCAN+rVV10": -0.2, "r²SCAN": 0.09, "rev-vdW-DF2": -0.27, "PBE0-D3(BJ)": -0.22}}, "barrier_eV": {"r²SCAN+rVV10": 2.7, "r²SCAN": 2.77, "rev-vdW-DF2": 2.77, "PBE0-D3(BJ)": 2.77}, "r²SCAN+rVV10": {"zero-point_energies_to_add_eV": {"before the top": 0.04, "top": 0.13, "products": 0.13}, "top's_imaginary_wavenumber_with_the_rest_of_the_film_held_per_cm": 383, "each_step's_start,_saddle_and_end_over_the_path's_start,_at_the_search's_settings,_eV": [[0.0, 2.23, 1.49], [1.49, 1.86, -0.31]], "bare_film": {"M's_neighbours_Å": "O 1.60, O 1.60, O 1.61, O 1.63", "X's_neighbours_Å": "Si 1.61, Si 1.63", "angles_at_X_from_M_degrees": [128], "distances_Å": {"M–X": 1.63}, "Bader_charges": {"M": 3.27, "X": -1.63}, "gap_at_Γ_eV": {"r²SCAN+rVV10": 6.39, "PBE0-D3(BJ)": 8.41}}, "before the top": {"distances_Å": {"M–X": 1.62, "M–Y": 4.0, "Y–H": 1.43, "X–H": 4.37}, "Bader_charges": {"M": 3.27, "X": -1.63, "Y": -0.18, "H": 0.19}, "Y's_neighbours_Å": "H 1.43", "gap_at_Γ_eV": {"r²SCAN+rVV10": 5.6, "PBE0-D3(BJ)": 7.29}}, "top": {"distances_Å": {"M–X": 1.75, "M–Y": 3.21, "Y–H": 2.76, "X–H": 1.0}, "Bader_charges": {"M": 3.25, "X": -1.52, "Y": -0.73, "H": 0.67}, "gap_at_Γ_eV": {"r²SCAN+rVV10": 3.58, "PBE0-D3(BJ)": 5.2}}, "products": {"distances_Å": {"M–X": 3.38, "M–Y": 2.21, "Y–H": 5.39, "X–H": 0.97}, "Bader_charges": {"M": 3.15, "X": -1.47, "Y": -0.7, "H": 0.66}, "Y's_neighbours_Å": "Si 2.21", "gap_at_Γ_eV": {"r²SCAN+rVV10": 5.88, "PBE0-D3(BJ)": 7.58}}, "atoms_about_M_at_the_top_Å": "Si(M) 0.00 0.00 0.00; O -0.87 0.94 0.93; O -0.58 -1.32 -0.67; O 0.79 0.92 -1.05; O(X) 1.31 -0.64 0.96; H(H) 0.98 -1.52 1.27; Si 0.27 1.90 -2.25; Si -0.16 -2.91 -0.78; Si 2.20 0.02 2.27; Br(Y) -1.61 -1.67 2.22; O 1.44 -2.94 -0.45; O 2.35 1.59 2.10; O 1.25 -0.40 3.45; F 3.56 -0.75 2.20; O 0.63 -3.96 2.60; O -0.90 -1.19 5.10", "rates": {"25 °C": {"log10_prefactor_per_s": 10.5, "log10_rate_once_there_per_s": -35.1, "log10_rate_at_1_bar_per_s": -36.4, "its_range_over_the_methods": [-42.6, -36.4], "free_energy_of_reaction_eV": 0.38}, "400 °C": {"log10_prefactor_per_s": 11.3, "log10_rate_once_there_per_s": -8.9, "log10_rate_at_1_bar_per_s": -13.3, "its_range_over_the_methods": [-16.0, -13.3], "free_energy_of_reaction_eV": 0.94}, "900 °C": {"log10_prefactor_per_s": 11.5, "log10_rate_once_there_per_s": -0.1, "log10_rate_at_1_bar_per_s": -5.3, "its_range_over_the_methods": [-6.9, -5.3], "free_energy_of_reaction_eV": 1.65}}}}, {"cell": 3, "atoms_M_and_X": [32, 71], "chosen_for": "a low top", "outcome": "The path has one saddle. With the rest of the film held, the reacting atoms have no unstable vibration at the top, so their softest stands in for it, and any rate is rougher. M and X stay bonded in the products.", "over_the_free_gas_and_the_bare_film_eV": {"before the top": {"r²SCAN+rVV10": 0.04, "r²SCAN": 0.35, "rev-vdW-DF2": 0.12, "PBE0-D3(BJ)": 0.04}, "top": {"r²SCAN+rVV10": 0.95, "r²SCAN": 1.28, "rev-vdW-DF2": 0.99, "PBE0-D3(BJ)": 0.99}, "products": {"r²SCAN+rVV10": 0.5, "r²SCAN": 0.84, "rev-vdW-DF2": 0.48, "PBE0-D3(BJ)": 0.5}}, "barrier_eV": {"r²SCAN+rVV10": 0.92, "r²SCAN": 0.93, "rev-vdW-DF2": 0.87, "PBE0-D3(BJ)": 0.94}, "r²SCAN+rVV10": {"zero-point_energies_to_add_eV": {"before the top": 0.04, "top": 0.06, "products": 0.13}, "bare_film": {"M's_neighbours_Å": "F 1.59, O 1.61, O 1.62, O 1.62", "X's_neighbours_Å": "Si 1.62, Si 1.64", "angles_at_X_from_M_degrees": [122], "distances_Å": {"M–X": 1.62}, "Bader_charges": {"M": 3.27, "X": -1.62}, "gap_at_Γ_eV": {"r²SCAN+rVV10": 6.39, "PBE0-D3(BJ)": 8.41}}, "before the top": {"distances_Å": {"M–X": 1.62, "M–Y": 3.72, "Y–H": 1.42, "X–H": 3.11}, "Bader_charges": {"M": 3.27, "X": -1.62, "Y": -0.13, "H": 0.17}, "Y's_neighbours_Å": "H 1.42", "gap_at_Γ_eV": {"r²SCAN+rVV10": 5.32, "PBE0-D3(BJ)": 7.03}}, "top": {"distances_Å": {"M–X": 1.75, "M–Y": 2.79, "Y–H": 1.83, "X–H": 1.08}, "Bader_charges": {"M": 3.21, "X": -1.56, "Y": -0.59, "H": 0.6}, "gap_at_Γ_eV": {"r²SCAN+rVV10": 4.81, "PBE0-D3(BJ)": 6.45}}, "products": {"distances_Å": {"M–X": 2.03, "M–Y": 2.26, "Y–H": 2.42, "X–H": 0.97}, "Bader_charges": {"M": 3.15, "X": -1.49, "Y": -0.66, "H": 0.66}, "Y's_neighbours_Å": "Si 2.26", "gap_at_Γ_eV": {"r²SCAN+rVV10": 5.52, "PBE0-D3(BJ)": 7.25}}, "atoms_about_M_at_the_top_Å": "Si(M) 0.00 0.00 0.00; O -0.96 -1.05 0.75; F 0.80 0.63 1.24; O -0.99 1.10 -0.65; O(X) 1.43 0.07 -1.01; H(H) 1.23 -0.73 -1.71; Br(Y) -0.06 -2.01 -1.94; Si -2.61 1.03 -0.77; Si 2.43 1.40 -1.27; O 1.66 2.62 -0.61; O 3.80 1.11 -0.52; O 2.60 1.50 -2.86", "rates": {"25 °C": {"log10_prefactor_per_s": 11.6, "log10_rate_once_there_per_s": -3.9, "log10_rate_at_1_bar_per_s": -12.2, "its_range_over_the_methods": [-17.8, -12.2], "free_energy_of_reaction_eV": 1.08}, "400 °C": {"log10_prefactor_per_s": 11.5, "log10_rate_once_there_per_s": 4.6, "log10_rate_at_1_bar_per_s": -2.8, "its_range_over_the_methods": [-5.3, -2.8], "free_energy_of_reaction_eV": 1.64}, "900 °C": {"log10_prefactor_per_s": 11.4, "log10_rate_once_there_per_s": 7.5, "log10_rate_at_1_bar_per_s": 0.6, "its_range_over_the_methods": [-0.9, 0.6], "free_energy_of_reaction_eV": 2.36}}}}], "run_times": ["r²SCAN+rVV10 relaxation of the film alone, in VASP, 3 runs (112 atoms): 302 to 528 s each on 16 vCPUs (AMD EPYC).", "a search for the reaction's paths with the learned potential PET-MAD and D3(BJ), 3 runs (114 atoms): 5,537 to 5,978 s each on 8 vCPUs (AMD EPYC).", "r²SCAN+rVV10 search for the saddle and its two sides, in VASP, with the learned potential PET-MAD choosing the steps, 6 runs (114 atoms): 1,716 to 4,737 s each on 16 vCPUs (AMD EPYC, Intel Xeon).", "r²SCAN+rVV10 relaxation of the products, in VASP, with the learned potential PET-MAD choosing the steps, 6 runs (114 atoms): 210 to 457 s each on 16 vCPUs (AMD EPYC, Intel Xeon).", "r²SCAN+rVV10 relaxation of the film once the gas is taken out, in VASP, with the learned potential PET-MAD choosing the steps, 6 runs (112 atoms): 206 to 654 s each on 16 vCPUs (AMD EPYC, Intel Xeon).", "a search for the molecule's other poses with the learned potential PET-MAD and D3(BJ), 6 runs (114 atoms): 57 to 130 s each on 4 vCPUs (AMD EPYC, Intel Xeon).", "single points in r²SCAN+rVV10, then rev-vdW-DF2, then r²SCAN, then PBE0-D3(BJ), in VASP, 22 runs (2 to 114 atoms): 338 to 2,261 s each on 16 vCPUs (AMD EPYC, Intel Xeon).", "r²SCAN+rVV10 vibrations of the reacting atoms, by finite differences, in VASP, 24 runs (112 to 114 atoms): 487 to 3,990 s each on 16 vCPUs (AMD EPYC, Intel Xeon).", "r²SCAN+rVV10 single points with no spin, opposed spins and as a triplet, in VASP, 12 runs (114 atoms): 496 to 1,686 s each on 16 vCPUs (AMD EPYC, Intel Xeon).", "r²SCAN+rVV10 relaxation of the intact molecule, in VASP, with the learned potential PET-MAD choosing the steps (114 atoms): 93 s on 16 vCPUs (AMD EPYC).", "r²SCAN+rVV10 relaxation and vibrations of the free gas, in VASP (2 atoms): 370 s on 16 vCPUs (AMD EPYC)."]}